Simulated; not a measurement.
{"formula": "Cu2CoF6", "space_group": "C2/m", "property": "lattice thermal conductivity", "of": {"temperature_K": 300}, "method": {"name": "harmonic phonons by finite displacements in r²SCAN+U", "program": "Our DFT code for the forces and phonopy 4.13 for the interpolation, with our own scripts for the force constants and sums", "known_error": "In our tests of r²SCAN, 11 of 136 crystals with a measured structure had an imaginary mode, and in 7 crystals whose lowest mode was at 20i to 73i cm⁻¹, VASP's lay within 9 cm⁻¹ of it."}, "notes": ["Its magnetic state has less symmetry than its space group, as has any distortion that comes with it, which can split modes, and where it makes two kinds of one named point, the softer is listed.", "Wavevectors q are in the reciprocal axes of the conventional cell.", "The remaining notes are on the crystal's structure and ground state.", "r²SCAN+U can choose the wrong magnetic order, or give one to a crystal that really has none."], "caution": "The crystal's structure or ground state is in some doubt; see the notes after the results.", "values": {"conductivity_W_per_m_K": null}, "structure": {"cell": {"a": 10.532, "b": 3.695, "c": 6.597, "beta": 122.16}, "sites": [["Cu", "4i", 0.1801, 0, 0.6263], ["Co", "2a", 0, 0, 0], ["F", "4i", -0.0068, 0, 0.6953], ["F", "4i", 0.2982, 0, 0.3808], ["F", "4i", 0.3655, 0, 0.9228]], "relaxed_in": "r²SCAN+U (U = 2.3 eV on Co)", "starting_structure": "a calculated one from the Alexandria database"}, "ground_state": {"method": "r²SCAN+U", "program": "our DFT code", "energy_above_hull_meV_per_atom": 69, "magnetic_order": "antiferromagnetic"}, "notes_on_the_results": {"notes": ["No conductivity was calculated, since the Boltzmann equation needs every phonon to be real.", "There are imaginary modes at 4 of the 8 wavevectors that were calculated. The lowest calculated mode is 38i cm⁻¹ at q = (1/2, 1/2, 0). It has 94% of its kinetic energy on F. F moves furthest. So the crystal would distort at 0 K, unless zero-point motion prevents it. Heat can make such a structure stable, which harmonic phonons can't show. The interpolation between the waves goes down to 49i cm⁻¹, which may be its own error.", "The remaining notes are on the crystal's structure and ground state.", "In its magnetic order, a distortion shifts atoms by up to 0.02 Å, which is averaged out in the structure that is given.", "The crystal has moments on Cu, which has no U, and in our tests on such compounds the gap in r²SCAN+U was typically a third of HSE06's."]}, "run_times": {"this_property": ["Our DFT code, r²SCAN+U single point, 136 runs (spin-polarised): from 19 s (18 atoms, 128 k-points) to 84 s (36 atoms, 64 k-points) on 16 vCPUs (AMD EPYC), summing to 1.8 h.", "Our DFT code, PBEsol+U single point, 4 runs (18 atoms, spin-polarised): from 13 s (36 k-points, light settings) to 22 s (48 k-points) on 4 vCPUs (AMD EPYC), summing to 69 s.", "Our DFT code, PBEsol+U single point (18 atoms, 210 k-points, spin-polarised): 23 s on 16 vCPUs (AMD EPYC).", "Our DFT code, PBEsol+U search for the lowest filling of the orbitals, 2 runs (18 atoms, 12 k-points, spin-polarised, light settings): 8 to 91 s each on 4 vCPUs (AMD EPYC).", "Our DFT code, PBEsol+U relaxation (18 atoms, 48 k-points, spin-polarised, 6 steps): 15 s on 16 vCPUs (AMD EPYC).", "Our DFT code, PBEsol+U single point with band energies, 3 runs (18 atoms, 210 k-points, spin-polarised): from 26 s (bands at 15 k-points) to 33 s (bands at 191 k-points) on 16 vCPUs (AMD EPYC), summing to 90 s.", "Our DFT code, PBEsol+U DFPT permittivity and Born charges with their ground state (18 atoms, 80 k-points, further k-points of its own for the field's response, spin-polarised): 2.9 min on 16 vCPUs (AMD EPYC).", "phonopy, phonon spectrum and thermal properties from given force constants (9 atoms): 4 s on 4 vCPUs (AMD EPYC).", "phonopy, phonon density of states from given force constants (9 atoms): 3 s on 4 vCPUs (AMD EPYC).", "Together these used 30 vCPU-hours."]}}